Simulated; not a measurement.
{"formula": "CrMn2Ru5", "space_group": "Cm", "property": "relaxed structure and formation energy", "method": {"name": "r²SCAN", "program": "dft", "known_error": "On magnetic metals in our tests, it missed measured formation enthalpies by 0.08 eV per atom and volumes by 2% on average. Its competing phases and elements may have used any of our builds. Put on one zero, their energies agreed within 0.13 meV per atom in nine of ten, but about one magnetic run in fifty ended in another state."}, "notes": ["A learned potential took the relaxation's first steps, and DFT finished it. No distortion of lower symmetry was looked for, except any that an order of spins or orbitals brings, so the crystal may be unstable against one.", "The hull is built from a list of measured and predicted phases of these elements, in the same method. Most of those were relaxed by a learned potential and then loosely by DFT, which in a few left the potential's cell as it was.", "In our tests the cohesive energies of 22 transition metals missed by 0.4 eV per atom on average, and a compound carries its elements' errors in proportion.", "The states at the Fermi level are averaged over about 0.1 eV.", "A label such as Mn1 counts that element's sites, in the structure's order.", "Our list of phases has no other structure of this formula, so none was compared.", "r²SCAN puts the magnetic metals Cr, Fe and Co too low in energy beside many of their compounds, so one that has been made can seem unstable, most of all where that element is among its competing phases. In our tests, the formation energies of CoSb, Co₂P, Zr₂Co, HfCo₂, FeGe, FeSi and Cr₃Si lay about 0.1 to 0.2 eV per atom above measured ones, but those of Pt's alloys with Cr or Fe (CrPt₃, FePt, FePt₃ and Fe₃Pt) lay about as far below.", "The calculation leaves out spin–orbit coupling, which is strong on Ru, and can change or remove the moments, and with them the order and any gap.", "r²SCAN can give a metal moments that are too large, or that the real one lacks, and can choose the wrong order."], "structure": {"cell": {"a": 8.575, "b": 5.413, "c": 6.311, "beta": 132.83}, "sites": [["Cr", "2a", 0, 0, 0], ["Mn", "2a", 0.0832, 0, 0.6657], ["Mn", "2a", 0.5043, 0, 0.0017], ["Ru", "2a", 0.5907, 0, 0.6686], ["Ru", "4b", 0.2502, 0.249, 0.4958], ["Ru", "4b", 0.3365, 0.25, 0.1674]], "relaxed_in": "r²SCAN", "before_relaxation": {"source": "a calculated one from the Alexandria database", "space_group": "Cm", "cell": {"a": 8.476, "b": 5.39, "c": 6.247, "beta": 132.53}, "sites": [["Cr", "2a", 0, 0, 0], ["Mn", "2a", 0.0791, 0, 0.6673], ["Mn", "2a", 0.4982, 0, 0.0007], ["Ru", "2a", 0.5817, 0, 0.671], ["Ru", "4b", 0.2511, 0.2499, 0.5087], ["Ru", "4b", 0.3251, 0.2494, 0.154]]}}, "values": {"formation_energy_eV_per_atom": -0.001, "energy_above_hull_meV_per_atom": 77, "cohesive_energy_eV_per_atom": 5.18, "band_gap_eV": 0.0, "states_at_fermi_level_per_eV_per_atom": 0.9, "unenhanced_sommerfeld_coefficient_mJ_per_K2_per_mol_of_atoms": 2.13, "density_g_per_cm3": 10.32, "volume_Å3_per_atom": 13.43, "magnetic_order": "antiferromagnetic", "kind_of_order_is_decided_in_this_method": true, "net_moment_μB_per_formula_unit": 0.0, "dimensions_of_bonding": 3, "is_polar": true, "nearest_neighbours_Å": {"Cr–Ru": 2.59, "Ru–Ru": 2.62, "Mn–Ru": 2.64}, "neighbours": {"Cr": "9 Ru at 2.59 to 2.70 Å and 3 Mn (1 at 2.65 and 2 at 2.71 Å) [anticuboctahedron]", "Mn1": "10 Ru at 2.64 to 2.71 Å, 1 Cr at 2.65 Å and 1 Mn at 2.67 Å [anticuboctahedron]", "Mn2": "9 Ru at 2.64 to 2.70 Å, 1 Mn at 2.67 Å and 2 Cr at 2.71 Å [anticuboctahedron]", "Ru1": "1 Cr at 2.59 Å, 8 Ru (2 at 2.63, 4 at 2.68 and 2 at 2.69 Å) and 3 Mn (1 at 2.66 and 2 at 2.71 Å) [anticuboctahedron]", "Ru2": "6 Ru at 2.62 to 2.72 Å, 4 Mn at 2.64 to 2.70 Å and 2 Cr at 2.66 and 2.70 Å [anticuboctahedron]", "Ru3": "6 Ru at 2.62 to 2.71 Å, 2 Cr at 2.63 and 2.67 Å and 4 Mn at 2.64 to 2.69 Å [anticuboctahedron]"}, "lowest_mixture_of_other_formulas": [{"formula": "CrMn2Ru", "space_group": "Fm-3m", "share_of_atoms": 0.5, "formation_energy_eV_per_atom": -0.155, "structure_is_by_analogy": true}, {"formula": "Ru", "share_of_atoms": 0.5}], "energy_above_that_mixture_meV_per_atom": 77}, "notes_on_the_results": {"notes": ["The formation energy is relative to antiferromagnetic bcc Cr, antiferromagnetic δ-Mn (lower in r²SCAN than its usual form) and hcp Ru."]}, "run_times": {"relaxation_and_ground_state": ["The learned potential PET-OMat, first guess at the structure, which DFT may not use (8 atoms): 9 s on 4 vCPUs (AMD EPYC).", "r²SCAN single point (8 atoms, 100 k-points, spin-polarised): 59 s on 4 vCPUs (AMD EPYC).", "r²SCAN single point (8 atoms, 448 k-points, spin-polarised, light settings): 45 s on 16 vCPUs (AMD EPYC).", "r²SCAN relaxation, 4 runs (spin-polarised): from 26 s (8 atoms, 360 k-points, 5 steps) to 42 s (8 atoms, 360 k-points, 8 steps) on 16 vCPUs (AMD EPYC), summing to 2.4 min.", "r²SCAN single point, 30 runs (spin-polarised): from 11 s (8 atoms, 448 k-points, light settings) to 56 s (16 atoms, 224 k-points, light settings) on 16 vCPUs (AMD EPYC), summing to 13 min.", "r²SCAN single point with band energies (16 atoms, 405 k-points, bands at 264 k-points, spin-polarised): 94 s on 16 vCPUs (AMD EPYC).", "Together these used 4.9 vCPU-hours."]}}